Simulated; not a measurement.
{"series": "AlN with n Ca on cation sites and n Zr on cation sites, in a cell of 48 formula units, as a film at -3% strain", "what_changes": "the number n", "about": "These values are gathered from the members' own records, and the series may have further members that aren't given here. A pair of members is compared in the methods that have both. The methods disagree on it if two put it in opposite orders, each by more than any stated margin, and it's otherwise too close to tell if one is within that margin. Signs are counted likewise. A percentage is null where the mean size is within the margin. Agreement between methods doesn't show that they're right.", "quantities": [{"quantity": "the wurtzite phase's gap, in eV", "methods_and_checks": ["DFT, from structures that the learned potential PET-MAD proposed. Each semilocal functional has its own relaxations, and any other method is a single point on those of r²SCAN+rVV10. A film is a bulk cell, strained from its own composition's stress-free wurtzite phase. The gap counts a defect's level. The nearest checks against measurements follow. The HSE06 gap, against AlScN, AlBN, AlYN and ZnMgO films: 12% off on 13 values (mark 10%); the changes are 39% off; 7 of 8 go the right way. This missed our marks."], "members": [{"member": "n = 0 (Al48N48)", "r²SCAN+rVV10": 5.31, "r²SCAN": 5.32, "PBEsol": 4.49, "LDA": 4.72, "HSE06": 6.08, "G₀W₀@r²SCAN": 6.89}, {"member": "n = 4 (Al40Ca4Zr4N48)", "r²SCAN+rVV10": 2.62, "r²SCAN": 2.63, "PBEsol": 2.24, "LDA": 2.23, "HSE06": 3.42}, {"member": "n = 8 (Al32Ca8Zr8N48)", "r²SCAN+rVV10": 1.96, "r²SCAN": 1.97, "PBEsol": 1.63, "LDA": 1.6, "HSE06": 2.71}], "agreement": {"margin": 0.03, "all methods": {"on_each_member's_sign": {"agree": 3, "disagree": 0}, "on_each_pair's_order": {"agree": 3, "disagree": 0}}, "r²SCAN against r²SCAN+rVV10": {"on_each_member's_sign": {"agree": 3, "disagree": 0}, "on_each_pair's_order": {"agree": 3, "disagree": 0}, "mean_difference": 0.01, "mean_absolute_difference_as_percent_of_the_mean_size": 0.3, "mean_absolute_difference_in_changes_between_members_as_percent_of_their_mean_size": 0.0}, "PBEsol against r²SCAN+rVV10": {"on_each_member's_sign": {"agree": 3, "disagree": 0}, "on_each_pair's_order": {"agree": 3, "disagree": 0}, "mean_difference": -0.51, "mean_absolute_difference_as_percent_of_the_mean_size": 15.5, "mean_absolute_difference_in_changes_between_members_as_percent_of_their_mean_size": 14.6}, "LDA against r²SCAN+rVV10": {"on_each_member's_sign": {"agree": 3, "disagree": 0}, "on_each_pair's_order": {"agree": 3, "disagree": 0}, "mean_difference": -0.447, "mean_absolute_difference_as_percent_of_the_mean_size": 13.5, "mean_absolute_difference_in_changes_between_members_as_percent_of_their_mean_size": 6.9}, "HSE06 against r²SCAN+rVV10": {"on_each_member's_sign": {"agree": 3, "disagree": 0}, "on_each_pair's_order": {"agree": 3, "disagree": 0}, "mean_difference": 0.773, "mean_absolute_difference_as_percent_of_the_mean_size": 23.5, "mean_absolute_difference_in_changes_between_members_as_percent_of_their_mean_size": 1.5}}}, {"quantity": "the barrier to uniform reversal by the layered hexagonal structure, in meV per formula unit", "methods_and_checks": ["DFT, from structures that the learned potential PET-MAD proposed. Each semilocal functional has its own relaxations, and any other method is a single point on those of r²SCAN+rVV10. A film is a bulk cell, strained from its own composition's stress-free wurtzite phase. A barrier is its top over the starting state, so it leaves out the larger climb from any lower structure on the way. Barriers have no measured values. The nearest checks against measurements follow, for r²SCAN+rVV10. The steepest slope of a uniform reversal's energy against its polarisation, in stress-free cells, against alloy films' coercive fields: 4.0 times as large on 9 values (mark 50%). This missed our marks. In clamped AlScN it's 6 times. Films switch by nuclei and moving walls. That slope's relative changes, against those of coercive fields: the changes are 39% off; 12 of 14 go the right way. This met our marks."], "members": [{"member": "n = 0 (Al48N48)", "r²SCAN+rVV10": 707.7, "r²SCAN": 707.1, "PBEsol": 664.0, "LDA": 685.1, "HSE06": 700.5, "RPA@r²SCAN": 699.9}, {"member": "n = 4 (Al40Ca4Zr4N48)", "r²SCAN+rVV10": 582.2, "r²SCAN": 576.1, "PBEsol": 544.7, "LDA": 558.7, "HSE06": 574.3}, {"member": "n = 8 (Al32Ca8Zr8N48)", "note": "Its own record lists a doubt. A force of 0.06 eV/Å is left in the top of the route by the layered hexagonal structure.", "r²SCAN+rVV10": 449.3, "r²SCAN": 440.6, "PBEsol": 421.8, "LDA": 439.8, "HSE06": 438.5}], "agreement": {"margin": 2.0, "all methods": {"on_each_member's_sign": {"agree": 3, "disagree": 0}, "on_each_pair's_order": {"agree": 3, "disagree": 0}}, "r²SCAN against r²SCAN+rVV10": {"on_each_member's_sign": {"agree": 3, "disagree": 0}, "on_each_pair's_order": {"agree": 3, "disagree": 0}, "mean_difference": -5.13, "mean_absolute_difference_as_percent_of_the_mean_size": 0.9, "mean_absolute_difference_in_changes_between_members_as_percent_of_their_mean_size": 3.1}, "PBEsol against r²SCAN+rVV10": {"on_each_member's_sign": {"agree": 3, "disagree": 0}, "on_each_pair's_order": {"agree": 3, "disagree": 0}, "mean_difference": -36.2, "mean_absolute_difference_as_percent_of_the_mean_size": 6.3, "mean_absolute_difference_in_changes_between_members_as_percent_of_their_mean_size": 6.3}, "LDA against r²SCAN+rVV10": {"on_each_member's_sign": {"agree": 3, "disagree": 0}, "on_each_pair's_order": {"agree": 3, "disagree": 0}, "mean_difference": -18.5, "mean_absolute_difference_as_percent_of_the_mean_size": 3.2, "mean_absolute_difference_in_changes_between_members_as_percent_of_their_mean_size": 5.4}, "HSE06 against r²SCAN+rVV10": {"on_each_member's_sign": {"agree": 3, "disagree": 0}, "on_each_pair's_order": {"agree": 3, "disagree": 0}, "mean_difference": -8.63, "mean_absolute_difference_as_percent_of_the_mean_size": 1.5, "mean_absolute_difference_in_changes_between_members_as_percent_of_their_mean_size": 1.4}}}, {"quantity": "the barrier on the lowest free path found, in meV per formula unit", "methods_and_checks": ["DFT, from structures that the learned potential PET-MAD proposed. Each semilocal functional has its own relaxations, and any other method is a single point on those of r²SCAN+rVV10. A film is a bulk cell, strained from its own composition's stress-free wurtzite phase. A barrier is its top over the starting state, so it leaves out the larger climb from any lower structure on the way. On a free path the rows of atoms needn't reverse in step, so its barrier depends on the cell's size. The main method is r²SCAN+rVV10. The other methods have only the saddle that is highest in the main one. Barriers have no measured values. The nearest checks against measurements follow, for r²SCAN+rVV10. The steepest slope of a uniform reversal's energy against its polarisation, in stress-free cells, against alloy films' coercive fields: 4.0 times as large on 9 values (mark 50%). This missed our marks. In clamped AlScN it's 6 times. Films switch by nuclei and moving walls. That slope's relative changes, against those of coercive fields: the changes are 39% off; 12 of 14 go the right way. This met our marks."], "members": [{"member": "n = 0 (Al48N48)", "r²SCAN+rVV10": 110.5, "r²SCAN": 105.8, "PBEsol": 108.6, "LDA": 113.0, "HSE06": 106.9}, {"member": "n = 4 (Al40Ca4Zr4N48)", "r²SCAN+rVV10": 78.1, "r²SCAN": 75.7, "PBEsol": 74.8, "LDA": 77.3, "HSE06": 76.3}, {"member": "n = 8 (Al32Ca8Zr8N48)", "r²SCAN+rVV10": 37.1, "r²SCAN": 33.8, "PBEsol": 39.7, "LDA": 40.7, "HSE06": 33.0}], "agreement": {"margin": 2.0, "all methods": {"on_each_member's_sign": {"agree": 3, "disagree": 0}, "on_each_pair's_order": {"agree": 3, "disagree": 0}}, "r²SCAN against r²SCAN+rVV10": {"on_each_member's_sign": {"agree": 3, "disagree": 0}, "on_each_pair's_order": {"agree": 3, "disagree": 0}, "mean_difference": -3.47, "mean_absolute_difference_as_percent_of_the_mean_size": 4.6, "mean_absolute_difference_in_changes_between_members_as_percent_of_their_mean_size": 3.1}, "PBEsol against r²SCAN+rVV10": {"on_each_member's_sign": {"agree": 3, "disagree": 0}, "on_each_pair's_order": {"agree": 3, "disagree": 0}, "mean_difference": -0.867, "mean_absolute_difference_as_percent_of_the_mean_size": 3.5, "mean_absolute_difference_in_changes_between_members_as_percent_of_their_mean_size": 8.0}, "LDA against r²SCAN+rVV10": {"on_each_member's_sign": {"agree": 3, "disagree": 0}, "on_each_pair's_order": {"agree": 3, "disagree": 0}, "mean_difference": 1.77, "mean_absolute_difference_as_percent_of_the_mean_size": 3.1, "mean_absolute_difference_in_changes_between_members_as_percent_of_their_mean_size": 6.0}, "HSE06 against r²SCAN+rVV10": {"on_each_member's_sign": {"agree": 3, "disagree": 0}, "on_each_pair's_order": {"agree": 3, "disagree": 0}, "mean_difference": -3.17, "mean_absolute_difference_as_percent_of_the_mean_size": 4.2, "mean_absolute_difference_in_changes_between_members_as_percent_of_their_mean_size": 3.1}}}, {"quantity": "the polarisation that reverses by the layered hexagonal structure, in μC/cm²", "methods_and_checks": ["DFT, from structures that the learned potential PET-MAD proposed. Each semilocal functional has its own relaxations, and any other method is a single point on those of r²SCAN+rVV10. A film is a bulk cell, strained from its own composition's stress-free wurtzite phase. The nearest checks against measurements follow, for r²SCAN+rVV10. The polarisation, against the remanent one of AlScN, AlBN, AlYN, AlGdN, GaScN and ZnMgO films: 7% off on 15 values (mark 10%); the changes are 37% off; 6 of 6 go the right way. This met our marks."], "members": [{"member": "n = 0 (Al48N48)", "r²SCAN+rVV10": 149.8, "r²SCAN": 149.4, "PBEsol": 149.0, "LDA": 151.7}, {"member": "n = 4 (Al40Ca4Zr4N48)", "r²SCAN+rVV10": 138.4, "r²SCAN": 138.0, "PBEsol": 137.7, "LDA": 139.9}, {"member": "n = 8 (Al32Ca8Zr8N48)", "r²SCAN+rVV10": 128.3, "r²SCAN": 127.9, "PBEsol": 127.6, "LDA": 129.4}], "agreement": {"margin": 0.3, "all methods": {"on_each_member's_sign": {"agree": 3, "disagree": 0}, "on_each_pair's_order": {"agree": 3, "disagree": 0}}, "r²SCAN against r²SCAN+rVV10": {"on_each_member's_sign": {"agree": 3, "disagree": 0}, "on_each_pair's_order": {"agree": 3, "disagree": 0}, "mean_difference": -0.4, "mean_absolute_difference_as_percent_of_the_mean_size": 0.3, "mean_absolute_difference_in_changes_between_members_as_percent_of_their_mean_size": 0.0}, "PBEsol against r²SCAN+rVV10": {"on_each_member's_sign": {"agree": 3, "disagree": 0}, "on_each_pair's_order": {"agree": 3, "disagree": 0}, "mean_difference": -0.733, "mean_absolute_difference_as_percent_of_the_mean_size": 0.5, "mean_absolute_difference_in_changes_between_members_as_percent_of_their_mean_size": 0.5}, "LDA against r²SCAN+rVV10": {"on_each_member's_sign": {"agree": 3, "disagree": 0}, "on_each_pair's_order": {"agree": 3, "disagree": 0}, "mean_difference": 1.5, "mean_absolute_difference_as_percent_of_the_mean_size": 1.1, "mean_absolute_difference_in_changes_between_members_as_percent_of_their_mean_size": 3.7}}}]}